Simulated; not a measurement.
{"material": "amorphous Si₀.₇Hf₀.₃O₁.₇₁N₀.₁₉ on AlGaAs₂", "family": "amorphous insulators on silicon, germanium and other cubic channels", "design": {"channel": "AlGaAs2", "host": "Si", "guest": "Hf", "share": 0.3, "nitrogen": 0.1}, "what": "one cell of amorphous Si₀.₇Hf₀.₃O₁.₇₁N₀.₁₉", "formula": "Hf12N8O68Si28", "method": "Quenched from the melt with the learned potential PET-MAD, which also gave the vibrations, and relaxed with its cell in r²SCAN (our DFT code). The gap with vibrations is from one snapshot, so its difference from the gap at rest is noisy. A gap is at Γ. It passes over one filled level for every 20 anions, and up to as many empty ones that are spread over fewer than ten atoms. The optical permittivity is from r²SCAN in VASP.", "check_against_measurements": {"summary": "This method failed its check, against internal photoemission from one group on 12 channels and photoemission from seven groups on silicon. Between channels, a change in the insulator's conduction edge over the channel's valence edge was 0.68 eV off (root mean square), where 0.5 was allowed and predicting no change gives 0.70. A change of insulator was 0.69 eV off for electrons, against 0.64, and 0.87 for holes, against 0.92. Without silica, both were about twice as far off as predicting no change. Against internal photoemission, the conduction edges of insulators other than silica lay 0.5 eV too low on silicon, on average, and 0.5 eV too high on germanium. Barriers for holes were 0.7 eV too high on average, and Al₂O₃'s and HfO₂'s on silicon 0.9 to 2.3 eV too high. Nine of the alloy channels weren't compared, SiGe among them. The channel's gap, which the barrier for electrons subtracts, is unchecked, as are the density, the permittivity and the bonds.", "properties": {}}, "caveats": ["By our own rule, a cell is partly crystallised if its cations' strongest Bragg peak is over half a perfect crystal's. Glassy ones have 0.15 to 0.4 of it, and some lie between.", "The hybrid's gaps of these glasses can miss those of real films by about 2 eV either way. Silica's is 9.9 eV against a measured 8.9 (Afanas'ev and Stesmans, 2000)."], "quench_ps": 13.8, "partly_crystallised": false, "density_g_cm3": 3.999, "optical_permittivity_zz": 2.652, "gap_ev": {"r2scan": 5.047, "hse06": 6.047, "dielectric_dependent_pbe0": 7.998, "dielectric_dependent_pbe0_with_vibrations": 7.778}, "cations": {"Hf": {"anions_around": 5.667, "median_bond_angstrom": 2.07}, "Si": {"anions_around": 3.964, "median_bond_angstrom": 1.626}}, "largest_force_left_ev_angstrom": 0.057, "structure_from_learned_potential": {"lattice_angstrom": [[11.963, 0.0, 0.0], [0.0, 11.963, 0.0], [0.0, 0.0, 11.963]], "sites_fractional": [["O", 0.2079, 0.7647, 0.289], ["Hf", 0.0057, 0.5387, 0.4736], ["N", 0.5095, 0.4111, 0.8091], ["O", 0.488, 0.6292, 0.8765], ["Si", 0.785, 0.331, 0.8909], ["O", 0.5007, 0.2592, 0.9845], ["Si", 0.2115, 0.6872, 0.0298], ["O", 0.2268, 0.9921, 0.7393], ["Si", 0.418, 0.514, 0.851], ["O", 0.7994, 0.8112, 0.6983], ["O", 0.9492, 0.9914, 0.6941], ["Si", 0.5787, 0.4113, 0.4693], ["O", 0.5478, 0.0597, 0.1028], ["Si", 0.7548, 0.7863, 0.0796], ["O", 0.3929, 0.4206, 0.1653], ["O", 0.8945, 0.7871, 0.0616], ["Si", 0.5996, 0.8868, 0.3685], ["Si", 0.5222, 0.1644, 0.5533], ["N", 0.5347, 0.4145, 0.3341], ["Si", 0.9039, 0.1656, 0.0222], ["O", 0.858, 0.0468, 0.2519], ["O", 0.4297, 0.0895, 0.4924], ["O", 0.7349, 0.9129, 0.1165], ["O", 0.2704, 0.801, 0.0766], ["O", 0.9282, 0.3589, 0.4991], ["Si", 0.8719, 0.9059, 0.7654], ["O", 0.7259, 0.8502, 0.4033], ["O", 0.0097, 0.3452, 0.6999], ["Si", 0.238, 0.8785, 0.668], ["O", 0.6542, 0.2237, 0.2529], ["O", 0.6704, 0.6921, 0.5629], ["Si", 0.0629, 0.8144, 0.5119], ["O", 0.4941, 0.4475, 0.5692], ["O", 0.2689, 0.6682, 0.9091], ["O", 0.5898, 0.0101, 0.3115], ["O", 0.3455, 0.5479, 0.3395], ["O", 0.5086, 0.8869, 0.4686], ["Hf", 0.7419, 0.5717, 0.8986], ["Si", 0.6, 0.6826, 0.2445], ["N", 0.6905, 0.4153, 0.9702], ["O", 0.312, 0.1286, 0.8913], ["Si", 0.8521, 0.7963, 0.3979], ["Si", 0.084, 0.3385, 0.0234], ["O", 0.4684, 0.2446, 0.65], ["Hf", 0.7085, 0.0771, 0.1822], ["Hf", 0.4345, 0.0492, 0.2313], ["Si", 0.4438, 0.4991, 0.2609], ["O", 0.0849, 0.6823, 0.4862], ["O", 0.9281, 0.8351, 0.5026], ["O", 0.3141, 0.9124, 0.5627], ["O", 0.6739, 0.2548, 0.8472], ["Hf", 0.4602, 0.0993, 0.9595], ["O", 0.9531, 0.0419, 0.0332], ["O", 0.8815, 0.2307, 0.8992], ["Si", 0.9611, 0.7425, 0.9493], ["Hf", 0.6892, 0.1084, 0.7513], ["O", 0.9101, 0.6231, 0.9001], ["O", 0.3292, 0.5414, 0.7509], ["O", 0.5081, 0.6004, 0.193], ["O", 0.6926, 0.6204, 0.7552], ["Hf", 0.9938, 0.5006, 0.7864], ["Hf", 0.8201, 0.3804, 0.6365], ["O", 0.9922, 0.2562, 0.076], ["Si", 0.3908, 0.9592, 0.4656], ["Si", 0.5266, 0.3661, 0.6768], ["N", 0.2022, 0.3451, 0.0822], ["N", 0.3045, 0.768, 0.7288], ["O", 0.5713, 0.263, 0.4572], ["O", 0.1848, 0.9596, 0.9483], ["O", 0.6257, 0.6276, 0.3651], ["O", 0.7151, 0.6964, 0.176], ["O", 0.6566, 0.3445, 0.6451], ["O", 0.704, 0.4761, 0.4885], ["Si", 0.2919, 0.4491, 0.077], ["Hf", 0.4477, 0.781, 0.8252], ["N", 0.829, 0.4326, 0.8049], ["O", 0.7776, 0.1728, 0.0673], ["O", 0.0581, 0.5307, 0.3191], ["O", 0.4341, 0.2059, 0.2781], ["O", 0.1144, 0.9529, 0.2195], ["Si", 0.5801, 0.3398, 0.916], ["O", 0.0707, 0.1948, 0.5724], ["Hf", 0.9535, 0.9432, 0.1744], ["Hf", 0.2005, 0.6049, 0.2833], ["O", 0.5511, 0.8057, 0.2695], ["Si", 0.2438, 0.6467, 0.7751], ["N", 0.2321, 0.5784, 0.1156], ["Si", 0.2932, 0.9186, 0.0171], ["O", 0.5534, 0.0676, 0.8317], ["O", 0.9144, 0.5324, 0.6293], ["O", 0.1171, 0.6105, 0.7538], ["O", 0.1242, 0.9012, 0.4301], ["Si", 0.0465, 0.327, 0.5653], ["O", 0.8302, 0.2103, 0.6826], ["O", 0.7104, 0.7248, 0.9675], ["Si", 0.5461, 0.2725, 0.3092], ["O", 0.0825, 0.7178, 0.9994], ["O", 0.8377, 0.6535, 0.4243], ["O", 0.9125, 0.8155, 0.2825], ["O", 0.404, 0.9036, 0.9333], ["Si", 0.7126, 0.6137, 0.4646], ["O", 0.5777, 0.8088, 0.7303], ["O", 0.7798, 0.9905, 0.8183], ["Hf", 0.9884, 0.1504, 0.7125], ["O", 0.0948, 0.1384, 0.8392], ["O", 0.626, 0.0942, 0.5985], ["Si", 0.2032, 0.0598, 0.8549], ["O", 0.9494, 0.8372, 0.8548], ["O", 0.3378, 0.0192, 0.0963], ["O", 0.0433, 0.4178, 0.9243], ["Si", 0.1955, 0.8979, 0.3143], ["O", 0.3582, 0.4649, 0.9591], ["O", 0.1237, 0.4301, 0.5278], ["Si", 0.6859, 0.7382, 0.6896], ["O", 0.1132, 0.8384, 0.6345], ["N", 0.3266, 0.9586, 0.3378]]}, "structure_after_r2scan": {"lattice_angstrom": [[11.846, 0.006, -0.115], [0.006, 11.568, -0.044], [-0.115, -0.044, 12.51]], "sites_fractional": [["O", 0.194, 0.7602, 0.283], ["Hf", 0.0053, 0.534, 0.4745], ["N", 0.5051, 0.4124, 0.8063], ["O", 0.4907, 0.6413, 0.8637], ["Si", 0.7833, 0.3311, 0.8852], ["O", 0.505, 0.2606, 0.9812], ["Si", 0.2102, 0.6848, 0.0306], ["O", 0.2338, 0.0007, 0.7334], ["Si", 0.4185, 0.5196, 0.8543], ["O", 0.8091, 0.8032, 0.6979], ["O", 0.9561, 0.9845, 0.7036], ["Si", 0.5695, 0.4138, 0.4755], ["O", 0.548, 0.0635, 0.1092], ["Si", 0.75, 0.7862, 0.078], ["O", 0.3886, 0.4118, 0.1706], ["O", 0.8904, 0.7829, 0.0627], ["Si", 0.5998, 0.8882, 0.3646], ["Si", 0.517, 0.1623, 0.5569], ["N", 0.523, 0.4151, 0.3463], ["Si", 0.9036, 0.1706, 0.0268], ["O", 0.8564, 0.0487, 0.2561], ["O", 0.4245, 0.0892, 0.4922], ["O", 0.7364, 0.9165, 0.1193], ["O", 0.2687, 0.8023, 0.0794], ["O", 0.9243, 0.3507, 0.5073], ["Si", 0.8757, 0.9005, 0.7698], ["O", 0.7277, 0.852, 0.3989], ["O", 0.0111, 0.3441, 0.6983], ["Si", 0.2442, 0.8824, 0.6641], ["O", 0.6549, 0.2318, 0.266], ["O", 0.6723, 0.6961, 0.558], ["Si", 0.0652, 0.8192, 0.5099], ["O", 0.4891, 0.4528, 0.5732], ["O", 0.2645, 0.6733, 0.9138], ["O", 0.5888, 0.0146, 0.3103], ["O", 0.3366, 0.5499, 0.3328], ["O", 0.5105, 0.8838, 0.4604], ["Hf", 0.736, 0.5771, 0.8893], ["Si", 0.602, 0.68, 0.2428], ["N", 0.6912, 0.4194, 0.9603], ["O", 0.3218, 0.128, 0.8885], ["Si", 0.8554, 0.7977, 0.3963], ["Si", 0.0973, 0.3335, 0.0005], ["O", 0.4626, 0.2449, 0.6487], ["Hf", 0.7086, 0.0878, 0.1868], ["Hf", 0.4306, 0.0442, 0.228], ["Si", 0.4372, 0.4958, 0.2632], ["O", 0.0824, 0.6821, 0.4885], ["O", 0.9299, 0.8458, 0.4966], ["O", 0.3212, 0.9062, 0.5613], ["O", 0.6695, 0.2524, 0.8429], ["Hf", 0.4656, 0.0954, 0.9642], ["O", 0.9485, 0.0413, 0.0427], ["O", 0.8746, 0.2254, 0.9052], ["Si", 0.9579, 0.7415, 0.9546], ["Hf", 0.6833, 0.1018, 0.7526], ["O", 0.9057, 0.622, 0.9007], ["O", 0.3174, 0.5376, 0.7665], ["O", 0.5069, 0.5941, 0.1979], ["O", 0.6877, 0.6204, 0.7477], ["Hf", 0.992, 0.5049, 0.7813], ["Hf", 0.8184, 0.3779, 0.6388], ["O", 0.0027, 0.2629, 0.063], ["Si", 0.3892, 0.9547, 0.4618], ["Si", 0.5225, 0.3698, 0.6775], ["N", 0.2237, 0.3309, 0.0443], ["N", 0.3087, 0.7742, 0.7358], ["O", 0.568, 0.261, 0.4645], ["O", 0.192, 0.9549, 0.9357], ["O", 0.6346, 0.6298, 0.3597], ["O", 0.7103, 0.6928, 0.1681], ["O", 0.6533, 0.3461, 0.6495], ["O", 0.6979, 0.4758, 0.4912], ["Si", 0.3033, 0.4442, 0.07], ["Hf", 0.4596, 0.7984, 0.8187], ["N", 0.8281, 0.4321, 0.8006], ["O", 0.7824, 0.1869, 0.0809], ["O", 0.0545, 0.5214, 0.3262], ["O", 0.4321, 0.2005, 0.2858], ["O", 0.1086, 0.9579, 0.2251], ["Si", 0.5785, 0.342, 0.9098], ["O", 0.0704, 0.1838, 0.5816], ["Hf", 0.9472, 0.9415, 0.1784], ["Hf", 0.1904, 0.5963, 0.2715], ["O", 0.5511, 0.8071, 0.2661], ["Si", 0.2407, 0.6549, 0.7853], ["N", 0.2288, 0.5696, 0.1104], ["Si", 0.2951, 0.9175, 0.0145], ["O", 0.5551, 0.0536, 0.8403], ["O", 0.9145, 0.5332, 0.6293], ["O", 0.1113, 0.6261, 0.7593], ["O", 0.1276, 0.9029, 0.4282], ["Si", 0.046, 0.32, 0.5695], ["O", 0.8284, 0.2044, 0.6911], ["O", 0.7035, 0.7301, 0.9663], ["Si", 0.5431, 0.2703, 0.3215], ["O", 0.0789, 0.7164, 0.0063], ["O", 0.8418, 0.6515, 0.4283], ["O", 0.9126, 0.8094, 0.2839], ["O", 0.4114, 0.9011, 0.9427], ["Si", 0.7135, 0.6154, 0.4628], ["O", 0.584, 0.8199, 0.7187], ["O", 0.78, 0.9853, 0.8172], ["Hf", 0.9913, 0.1488, 0.7177], ["O", 0.1008, 0.1435, 0.841], ["O", 0.6184, 0.0874, 0.6055], ["Si", 0.2108, 0.0608, 0.8498], ["O", 0.9497, 0.8382, 0.8638], ["O", 0.3347, 0.0223, 0.0937], ["O", 0.0513, 0.4167, 0.9087], ["Si", 0.1908, 0.8974, 0.3141], ["O", 0.3885, 0.4809, 0.9729], ["O", 0.1244, 0.4233, 0.5304], ["Si", 0.6883, 0.7392, 0.6812], ["O", 0.1183, 0.8448, 0.6271], ["N", 0.3256, 0.9539, 0.3372]]}, "run_times": ["r²SCAN and HSE06 on the channel's crystal in our DFT code (8 atoms): 41 s on 16 vCPUs (AMD EPYC).", "melt, quench and vibrations of the glass with PET-MAD, 6 runs (116 atoms): 943 to 2,788 s each on 4 vCPUs (AMD EPYC, Intel Xeon).", "r²SCAN relaxation of the glass in our DFT code, 6 runs (116 atoms): 164 to 532 s each on 16 vCPUs (AMD EPYC, Intel Xeon).", "levels of the glass in our DFT code, once with HSE06 and twice with dielectric-dependent PBE0, 6 runs (116 atoms): 365 to 622 s each on 16 vCPUs (AMD EPYC, Intel Xeon).", "melt and quench of the insulator on the channel with PET-MAD, 10 runs (245 atoms): 587 to 1,393 s each on 16 vCPUs (AMD EPYC, Intel Xeon).", "r²SCAN relaxation of the stack in our DFT code, 10 runs (245 atoms): 285 to 604 s each on 16 vCPUs (Intel Xeon)."]}